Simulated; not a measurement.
{"material": "amorphous Sc₀.₉Lu₀.₁O₁.₅ on monolayer WS₂", "family": "amorphous insulators on monolayer channels", "design": {"channel": "WS2", "host": "Sc", "guest": "Lu", "share": 0.1, "nitrogen": 0}, "what": "one periodic stack of partly crystallised Sc₀.₉Lu₀.₁O₁.₅ and monolayer WS₂, with two interfaces", "formula": "Lu5Sc43W12H8O76S24", "method": "A stack is periodic, with one perfect trigonal prismatic sheet of 12 formula units between the two faces of a film of the insulator. The film was melted and quenched alone by the learned potential PET-MAD, with every mass set to 25 u, and four hydrogens on each face, which extra anions balance (two H₂O in an oxide). Restraints kept it within 21 Å, the anions apart, and each hydrogen on an anion near its face. That potential, with D3's dispersion, laid the sheet on the film and set the stack's height. Then r²SCAN+rVV10 relaxed its atoms for up to about eight steps at Γ, and r²SCAN at one other k-point lined up the sheet and the film's middle by the potentials at their atoms. The insulator's edges are medians over 6 cells of the glass alone, which PET-MAD quenched and r²SCAN relaxed. They are from PBE0 with 1/ε∞ of exact exchange, in one snapshot of PET-MAD's zero-point and 300 K vibrations. The sheet is cut from the 2H crystal, as r²SCAN+rVV10 relaxes that. Its edges are the free sheet's in HSE06, each moved as spin–orbit coupling moves r²SCAN's. The code is our DFT code, but for the crystal, the spin–orbit shifts and the glass's ε∞, which are VASP's.", "check_against_measurements": {"summary": "This method failed its check, against 20 barriers for holes by photoemission on MoS₂ and WS₂ of one or more layers. A change of insulator was 1.31 eV off (root mean square), where 0.5 was allowed and predicting no change gives 1.28. The values were 1.0 eV off, and the worst, one each of TiO₂ and ZnO, 2.5 eV. Three changes of channel on silica were 0.95 eV off, against 0.57. Six conduction edges by internal photoemission were from 0.4 eV too low to 1.4 eV too high. These figures are from before hydrogen was tethered to the anions in the melt. The channel's gap, which the barrier for electrons subtracts, is unchecked, as are the density, the permittivity and the bonds.", "properties": {}}, "caveats": ["The barriers rest on the dipoles of the film's faces, which the potential and the assumed amount of hydrogen set, and the standard errors leave that out. The potential feels no long-range field, and nothing keeps a film unpolarised. So a stack's barriers are for the film's middle, between faces whose own can differ by 2 eV. An insulator that is grown on a sheet may meet it quite differently, and its screening of the sheet's gap isn't included.", "A stack has a gap if r²SCAN gives it over 0.3 eV at its one k-point. The others are averaged in, and the mean is unsound if they are the majority.", "By our own rule, a cell is partly crystallised if its cations' strongest Bragg peak is over half a perfect crystal's. Glassy ones have 0.15 to 0.4 of it, and some lie between.", "The hybrid's gaps of these glasses can miss those of real films by about 2 eV either way. Silica's is 9.9 eV against a measured 8.9 (Afanas'ev and Stesmans, 2000).", "The quick quench leaves defects in some films, such as molecules of water, or silicon with under four anions."], "this_stack": {"electron_barrier_ev": 2.872, "hole_barrier_ev": 0.931, "r2scan_gap_at_one_k_point_ev": 2.131}, "mean_of_all_stacks": {"electron_barrier_ev": 2.48, "hole_barrier_ev": 1.322, "percent_with_a_gap": 93.75}, "partly_crystallised": true, "strongest_bragg_peak_of_the_cations": 0.572, "closest_pair_across_without_hydrogen": {"atoms": "S–O", "angstrom": 2.85}, "hydrogens_on_no_anion": 0, "oxygens_with_two_or_more_hydrogens": 0, "quench_ps": 14.4, "structure_from_learned_potential": {"lattice_angstrom": [[10.97, 0.0, 0.0], [-5.485, 9.5, 0.0], [0.0, 0.0, 24.775]], "sites_fractional": [["W", 0.1733, 0.6742, 0.0538], ["S", 0.8409, 0.3416, 0.9897], ["S", 0.8393, 0.3403, 0.1158], ["W", 0.3386, 0.0058, 0.0533], ["S", 0.0077, 0.6749, 0.9904], ["S", 0.006, 0.6745, 0.1167], ["W", 0.1732, 0.1737, 0.0529], ["S", 0.8406, 0.8406, 0.99], ["S", 0.84, 0.8422, 0.115], ["W", 0.3398, 0.5069, 0.0534], ["S", 0.0068, 0.1744, 0.9895], ["S", 0.0065, 0.1742, 0.1158], ["W", 0.5063, 0.8406, 0.0534], ["S", 0.174, 0.5081, 0.9905], ["S", 0.1732, 0.5068, 0.1165], ["W", 0.506, 0.3416, 0.0527], ["S", 0.1731, 0.0068, 0.9901], ["S", 0.1736, 0.0081, 0.1166], ["W", 0.6732, 0.6744, 0.0528], ["S", 0.3396, 0.3412, 0.9899], ["S", 0.3399, 0.3403, 0.1161], ["W", 0.84, 0.0082, 0.0526], ["S", 0.5061, 0.6736, 0.9903], ["S", 0.5071, 0.6738, 0.1163], ["W", 0.6744, 0.174, 0.0525], ["S", 0.3396, 0.84, 0.9904], ["S", 0.3403, 0.8413, 0.117], ["W", 0.8408, 0.5076, 0.0529], ["S", 0.5047, 0.1737, 0.9906], ["S", 0.5081, 0.175, 0.1141], ["W", 0.0074, 0.8411, 0.0533], ["S", 0.6735, 0.5077, 0.9898], ["S", 0.6737, 0.5077, 0.1151], ["W", 0.0065, 0.3406, 0.0529], ["S", 0.6723, 0.0062, 0.9897], ["S", 0.6736, 0.0084, 0.116], ["O", 0.1392, 0.3252, 0.626], ["O", 0.5238, 0.2152, 0.5851], ["O", 0.3227, 0.6009, 0.6681], ["O", 0.8204, 0.7363, 0.2307], ["O", 0.5172, 0.4809, 0.2276], ["O", 0.5469, 0.9522, 0.6397], ["O", 0.0653, 0.163, 0.3268], ["Lu", 0.874, 0.5295, 0.5849], ["Sc", 0.6892, 0.1735, 0.6069], ["O", 0.6435, 0.1762, 0.8827], ["Sc", 0.0296, 0.3395, 0.5598], ["O", 0.749, 0.026, 0.3474], ["O", 0.8524, 0.0992, 0.5851], ["O", 0.5626, 0.8381, 0.4137], ["Sc", 0.9456, 0.6626, 0.4405], ["O", 0.1025, 0.1867, 0.7216], ["Sc", 0.272, 0.8648, 0.7874], ["Sc", 0.5184, 0.2911, 0.6643], ["O", 0.407, 0.9897, 0.3632], ["O", 0.6394, 0.1496, 0.7791], ["O", 0.6109, 0.1742, 0.6811], ["Sc", 0.2844, 0.4051, 0.4779], ["O", 0.8321, 0.3291, 0.5523], ["O", 0.5331, 0.1871, 0.477], ["Sc", 0.2181, 0.2006, 0.5868], ["O", 0.2227, 0.4272, 0.3979], ["O", 0.4554, 0.4686, 0.3301], ["O", 0.4204, 0.8467, 0.7351], ["Sc", 0.525, 0.3426, 0.2873], ["Sc", 0.1886, 0.6758, 0.528], ["Sc", 0.2762, 0.3646, 0.7032], ["Sc", 0.6151, 0.0066, 0.7202], ["O", 0.1702, 0.4816, 0.5147], ["Sc", 0.4341, 0.6174, 0.3845], ["Sc", 0.9448, 0.721, 0.2939], ["Sc", 0.5033, 0.8098, 0.4911], ["O", 0.3657, 0.9787, 0.8558], ["O", 0.942, 0.3569, 0.3493], ["O", 0.6963, 0.5198, 0.5417], ["Sc", 0.4185, 0.5674, 0.6013], ["Sc", 0.7948, 0.8671, 0.7515], ["Sc", 0.7671, 0.7232, 0.5203], ["Sc", 0.7443, 0.2679, 0.4793], ["O", 0.4444, 0.3678, 0.45], ["O", 0.9383, 0.0131, 0.424], ["O", 0.7626, 0.0053, 0.7907], ["Sc", 0.5844, 0.5188, 0.7833], ["Sc", 0.0673, 0.8708, 0.5862], ["O", 0.8855, 0.2723, 0.6699], ["Sc", 0.4162, 0.0281, 0.5377], ["O", 0.9886, 0.6242, 0.3553], ["O", 0.6358, 0.7051, 0.5981], ["Sc", 0.1765, 0.0456, 0.7107], ["O", 0.2219, 0.1551, 0.4095], ["O", 0.4888, 0.4759, 0.6598], ["O", 0.4308, 0.6092, 0.4664], ["Sc", 0.6413, 0.6382, 0.2796], ["Sc", 0.9828, 0.731, 0.7179], ["O", 0.7603, 0.9442, 0.6822], ["O", 0.9556, 0.9114, 0.5271], ["O", 0.096, 0.2067, 0.5169], ["O", 0.402, 0.7283, 0.5669], ["O", 0.8611, 0.1937, 0.4555], ["O", 0.3942, 0.4646, 0.7662], ["O", 0.313, 0.2121, 0.662], ["Sc", 0.8032, 0.4243, 0.3547], ["O", 0.606, 0.2762, 0.3464], ["Lu", 0.4418, 0.1977, 0.4032], ["O", 0.7274, 0.4417, 0.6516], ["Sc", 0.0785, 0.9953, 0.3533], ["O", 0.3728, 0.3933, 0.5539], ["Lu", 0.3304, 0.8024, 0.6485], ["O", 0.7008, 0.8646, 0.5129], ["Sc", 0.7824, 0.1694, 0.8312], ["Sc", 0.9208, 0.1739, 0.3759], ["O", 0.0649, 0.7278, 0.791], ["Sc", 0.0798, 0.4612, 0.6723], ["O", 0.5912, 0.7478, 0.3275], ["Sc", 0.6662, 0.9023, 0.5963], ["O", 0.1385, 0.896, 0.2945], ["O", 0.5821, 0.3537, 0.7494], ["Sc", 0.758, 0.8485, 0.3922], ["O", 0.4605, 0.9161, 0.264], ["O", 0.9853, 0.9089, 0.7411], ["Sc", 0.1147, 0.0314, 0.4725], ["Sc", 0.5193, 0.3515, 0.5206], ["O", 0.3059, 0.6943, 0.3601], ["Sc", 0.3695, 0.6388, 0.7596], ["O", 0.7824, 0.7081, 0.4413], ["Sc", 0.2622, 0.826, 0.4085], ["O", 0.9759, 0.5388, 0.7142], ["O", 0.5571, 0.4057, 0.8532], ["O", 0.4751, 0.1782, 0.2349], ["O", 0.8831, 0.8281, 0.3368], ["Lu", 0.4926, 0.1916, 0.8189], ["Sc", 0.0674, 0.5445, 0.7914], ["Sc", 0.5463, 0.9111, 0.3395], ["O", 0.0665, 0.0289, 0.6282], ["O", 0.1213, 0.6358, 0.4455], ["O", 0.8917, 0.3644, 0.8066], ["Sc", 0.2582, 0.3012, 0.3491], ["O", 0.6052, 0.0306, 0.5403], ["O", 0.7398, 0.5286, 0.2991], ["O", 0.2557, 0.0808, 0.5326], ["O", 0.9931, 0.6906, 0.5243], ["Sc", 0.3464, 0.0138, 0.2866], ["O", 0.2485, 0.8587, 0.5798], ["O", 0.5889, 0.7227, 0.7936], ["O", 0.3166, 0.0686, 0.7676], ["O", 0.2695, 0.6775, 0.8153], ["Sc", 0.112, 0.5281, 0.3796], ["Sc", 0.9573, 0.1241, 0.6631], ["Lu", 0.7743, 0.3467, 0.7279], ["O", 0.8091, 0.4433, 0.4356], ["O", 0.751, 0.658, 0.7323], ["O", 0.181, 0.856, 0.6889], ["O", 0.1645, 0.4662, 0.7441], ["Sc", 0.6961, 0.6098, 0.6542], ["O", 0.0777, 0.5464, 0.5994], ["O", 0.338, 0.1816, 0.3181], ["O", 0.3491, 0.8642, 0.4807], ["Sc", 0.8773, 0.0541, 0.5045], ["O", 0.9095, 0.7178, 0.6305], ["O", 0.1099, 0.8794, 0.4209], ["H", 0.8518, 0.8206, 0.2097], ["H", 0.5585, 0.4852, 0.1927], ["H", 0.5091, 0.1761, 0.1992], ["H", 0.5017, 0.9271, 0.2289], ["H", 0.5987, 0.7906, 0.8204], ["H", 0.5632, 0.4325, 0.8904], ["H", 0.6657, 0.2209, 0.9175], ["H", 0.4017, 0.9482, 0.8849]]}, "structure_after_r2scan": {"lattice_angstrom": [[10.97, 0.0, 0.0], [-5.485, 9.5, 0.0], [0.0, 0.0, 24.775]], "sites_fractional": [["W", 0.1829, 0.691, 0.0468], ["S", 0.8506, 0.3588, 0.9835], ["S", 0.8495, 0.3577, 0.1099], ["W", 0.3492, 0.0246, 0.0469], ["S", 0.0169, 0.6915, 0.9833], ["S", 0.0166, 0.6916, 0.1102], ["W", 0.183, 0.191, 0.0464], ["S", 0.8498, 0.858, 0.9831], ["S", 0.85, 0.8591, 0.1097], ["W", 0.3497, 0.5248, 0.0467], ["S", 0.0164, 0.1916, 0.983], ["S", 0.0164, 0.1911, 0.1098], ["W", 0.5166, 0.858, 0.0467], ["S", 0.1833, 0.525, 0.9833], ["S", 0.1831, 0.5245, 0.1102], ["W", 0.5159, 0.358, 0.0468], ["S", 0.1832, 0.0243, 0.9831], ["S", 0.1827, 0.0248, 0.1102], ["W", 0.6832, 0.6919, 0.0467], ["S", 0.3497, 0.3583, 0.9832], ["S", 0.3488, 0.3574, 0.11], ["W", 0.8497, 0.0249, 0.0464], ["S", 0.5164, 0.6914, 0.9833], ["S", 0.5165, 0.6914, 0.1102], ["W", 0.6826, 0.1914, 0.0462], ["S", 0.3496, 0.8578, 0.9837], ["S", 0.3499, 0.858, 0.1102], ["W", 0.8506, 0.5252, 0.0467], ["S", 0.5142, 0.191, 0.9837], ["S", 0.5168, 0.1917, 0.1096], ["W", 0.0165, 0.8581, 0.0466], ["S", 0.6835, 0.5251, 0.9835], ["S", 0.6838, 0.5251, 0.1096], ["W", 0.0169, 0.3582, 0.0467], ["S", 0.6827, 0.0246, 0.9831], ["S", 0.6832, 0.0253, 0.1099], ["O", 0.1369, 0.3199, 0.628], ["O", 0.5212, 0.2132, 0.5865], ["O", 0.3213, 0.5939, 0.6705], ["O", 0.8182, 0.7321, 0.2314], ["O", 0.5243, 0.4796, 0.2266], ["O", 0.543, 0.9485, 0.6404], ["O", 0.0602, 0.1557, 0.3279], ["Lu", 0.8737, 0.5263, 0.5872], ["Sc", 0.6855, 0.1698, 0.6084], ["O", 0.65, 0.1966, 0.8847], ["Sc", 0.0268, 0.3347, 0.5624], ["O", 0.7441, 0.0195, 0.3495], ["O", 0.8499, 0.0942, 0.587], ["O", 0.559, 0.832, 0.4155], ["Sc", 0.9396, 0.6543, 0.443], ["O", 0.0994, 0.1831, 0.7232], ["Sc", 0.2676, 0.8596, 0.7864], ["Sc", 0.5162, 0.2875, 0.6662], ["O", 0.4021, 0.9855, 0.3652], ["O", 0.6353, 0.1435, 0.7797], ["O", 0.6073, 0.1695, 0.6826], ["Sc", 0.2808, 0.3996, 0.4796], ["O", 0.8301, 0.3252, 0.5544], ["O", 0.5253, 0.1805, 0.4785], ["Sc", 0.2155, 0.196, 0.589], ["O", 0.2216, 0.4218, 0.3988], ["O", 0.4546, 0.4625, 0.3297], ["O", 0.4193, 0.8403, 0.7366], ["Sc", 0.5243, 0.3371, 0.2869], ["Sc", 0.1859, 0.6702, 0.5299], ["Sc", 0.2747, 0.3616, 0.7049], ["Sc", 0.6117, 0.0007, 0.7214], ["O", 0.1671, 0.4763, 0.5168], ["Sc", 0.4302, 0.6107, 0.3864], ["Sc", 0.9402, 0.7125, 0.2962], ["Sc", 0.4998, 0.805, 0.4927], ["O", 0.3746, 0.9735, 0.8549], ["O", 0.9396, 0.3519, 0.3511], ["O", 0.6955, 0.517, 0.544], ["Sc", 0.4167, 0.5623, 0.6034], ["Sc", 0.7909, 0.861, 0.7537], ["Sc", 0.763, 0.7196, 0.5226], ["Sc", 0.7368, 0.2555, 0.4825], ["O", 0.4417, 0.365, 0.4514], ["O", 0.9362, 0.0078, 0.4246], ["O", 0.7559, 0.9963, 0.7942], ["Sc", 0.5823, 0.5148, 0.7849], ["Sc", 0.065, 0.8672, 0.5864], ["O", 0.8836, 0.2673, 0.6719], ["Sc", 0.4115, 0.0229, 0.5401], ["O", 0.9839, 0.618, 0.3583], ["O", 0.634, 0.7008, 0.5999], ["Sc", 0.1729, 0.0418, 0.7128], ["O", 0.2195, 0.1493, 0.4093], ["O", 0.4881, 0.472, 0.6618], ["O", 0.4255, 0.6047, 0.4682], ["Sc", 0.6393, 0.6328, 0.2827], ["Sc", 0.9803, 0.7259, 0.7213], ["O", 0.7559, 0.9389, 0.6844], ["O", 0.9519, 0.9072, 0.5278], ["O", 0.094, 0.202, 0.5186], ["O", 0.4013, 0.7246, 0.569], ["O", 0.8577, 0.1873, 0.4572], ["O", 0.392, 0.4596, 0.7683], ["O", 0.3107, 0.2082, 0.6639], ["Sc", 0.7997, 0.4177, 0.3571], ["O", 0.6027, 0.2699, 0.3465], ["Lu", 0.4412, 0.1971, 0.4045], ["O", 0.7263, 0.4377, 0.6536], ["Sc", 0.0707, 0.9872, 0.3553], ["O", 0.3712, 0.3888, 0.5556], ["Lu", 0.3274, 0.7938, 0.6508], ["O", 0.6972, 0.8614, 0.5151], ["Sc", 0.7744, 0.1627, 0.8324], ["Sc", 0.9165, 0.168, 0.3777], ["O", 0.0595, 0.7221, 0.7946], ["Sc", 0.0764, 0.4555, 0.6751], ["O", 0.5856, 0.7415, 0.3291], ["Sc", 0.6633, 0.8976, 0.5985], ["O", 0.1329, 0.8897, 0.2965], ["O", 0.5815, 0.3498, 0.7518], ["Sc", 0.7535, 0.8428, 0.3941], ["O", 0.4524, 0.907, 0.2665], ["O", 0.9816, 0.9051, 0.7424], ["Sc", 0.1124, 0.0275, 0.4734], ["Sc", 0.5187, 0.3489, 0.5225], ["O", 0.3025, 0.6897, 0.3626], ["Sc", 0.3668, 0.6339, 0.7626], ["O", 0.7784, 0.7038, 0.4435], ["Sc", 0.257, 0.8215, 0.4109], ["O", 0.9739, 0.5341, 0.7173], ["O", 0.5502, 0.3997, 0.8558], ["O", 0.4753, 0.1687, 0.2346], ["O", 0.8746, 0.8185, 0.3379], ["Lu", 0.489, 0.1878, 0.8192], ["Sc", 0.0645, 0.5397, 0.7945], ["Sc", 0.5408, 0.9048, 0.3421], ["O", 0.0643, 0.0238, 0.6301], ["O", 0.118, 0.6306, 0.4476], ["O", 0.8892, 0.3565, 0.8087], ["Sc", 0.2537, 0.2946, 0.3486], ["O", 0.6056, 0.0331, 0.5407], ["O", 0.7383, 0.5217, 0.3003], ["O", 0.249, 0.0721, 0.5349], ["O", 0.9922, 0.687, 0.5264], ["Sc", 0.3406, 0.0076, 0.289], ["O", 0.2457, 0.8541, 0.5831], ["O", 0.5852, 0.717, 0.796], ["O", 0.3098, 0.0658, 0.7708], ["O", 0.2667, 0.6747, 0.8176], ["Sc", 0.1098, 0.5233, 0.3819], ["Sc", 0.954, 0.1178, 0.6649], ["Lu", 0.7724, 0.3416, 0.7295], ["O", 0.803, 0.434, 0.4382], ["O", 0.7494, 0.654, 0.7345], ["O", 0.1831, 0.8498, 0.6962], ["O", 0.163, 0.4626, 0.7468], ["Sc", 0.6962, 0.6069, 0.6561], ["O", 0.0776, 0.5431, 0.6021], ["O", 0.3353, 0.1785, 0.3166], ["O", 0.3448, 0.8588, 0.4832], ["Sc", 0.8753, 0.0494, 0.5066], ["O", 0.9103, 0.7154, 0.6329], ["O", 0.1031, 0.872, 0.4226], ["H", 0.8549, 0.8276, 0.2194], ["H", 0.5772, 0.4907, 0.1941], ["H", 0.542, 0.1534, 0.215], ["H", 0.473, 0.8852, 0.2314], ["H", 0.6, 0.7927, 0.82], ["H", 0.5145, 0.4175, 0.8885], ["H", 0.6978, 0.2938, 0.896], ["H", 0.4048, 0.9312, 0.8817]]}, "definitions": "The barrier for holes is the channel's valence edge less the insulator's, and that for electrons is the insulator's conduction edge less the channel's. By our own rule, the glass's valence edge passes over one filled level for every 20 anions, which in oxides usually puts it 0.2 to 0.7 eV under the highest, and with nitrogen can put it further. Its conduction edge passes over up to as many empty levels that are spread over fewer than ten atoms.", "run_times": ["r²SCAN and HSE06 on the channel in our DFT code, 2 runs (3 to 12 atoms): 22 to 28 s each on 16 vCPUs (AMD EPYC, Intel Xeon).", "melt, quench and vibrations of the glass with PET-MAD, 6 runs (105 atoms): 1,965 to 2,564 s each on 4 vCPUs (AMD EPYC).", "r²SCAN relaxation of the glass in our DFT code, 6 runs (105 atoms): 115 to 315 s each on 16 vCPUs (AMD EPYC).", "levels of the glass in our DFT code, once with HSE06 and twice with dielectric-dependent PBE0, 6 runs (105 atoms): 266 to 938 s each on 16 vCPUs (AMD EPYC, Intel Xeon).", "melt and quench of the film with PET-MAD, 16 runs (132 atoms): 1,989 to 4,510 s each on 4 vCPUs (AMD EPYC).", "relaxation of the sheet on the film with PET-MAD and D3, 16 runs (168 atoms): 335 to 875 s each on 4 vCPUs (AMD EPYC, Intel Xeon).", "r²SCAN+rVV10 relaxation of the stack in our DFT code, 16 runs (168 atoms): 76 to 1,269 s each on 16 vCPUs (AMD EPYC, Intel Xeon)."]}